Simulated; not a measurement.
{"material": "amorphous SiO₂/largely crystalline HfO₂ with an oxide layer of 50% Lu and 50% Sc", "family": "dipole layers between amorphous silica and largely crystalline hafnia", "design": {"dopant": "Sc", "codopant": "Lu", "share": 50}, "added_cations_1e14_per_cm2": {"Lu": 3.63, "Sc": 3.63}, "method": "Learned potentials made this structure. NEP89 quenched the two films, and PET-MAD relaxed them, and then, with every mass set to 25 u, melted the middle of the stack at 5000 K, held it at 3200 K for 4.5 ps, cooled it to 1400 K in 9 ps and then to 100 K, and relaxed it. r²SCAN at 500 eV (PAW, Γ point, dipole correction) then relaxed it for up to 12 steps, towards 0.12 eV/Å. Atoms tagged 0 stayed where the potentials put them, and those tagged 2 moved as one body. The undoped stacks' and crystalline oxides' values were calculated beforehand in the DFT code, with the same PAW files. A threshold shift is the vacuum step of a blank, which is the same stack with a layer of HfO₂, less this stack's.", "check_against_measurements": "This method missed its check: for six elements, differences between mean shifts were 0.32 V off, where 0.25 was allowed and predicting no change gives 0.44. That supports a large change's direction, and not its size. The other quantities are unchecked. No measured shift was compared for Lu. Measured with Sc alone, in other stacks: −0.05 V for a whole film of its oxide, with fixed charge taken out (Adachi et al., ECS Transactions 11(4), 157, 2007).", "limits": "There is no silicon channel, gate metal or fixed charge, and the layer was put at the interface by hand. The potentials have no explicit long-range electrostatics. PET-MAD's energies favour large dipoles more than r²SCAN's do, so it probably exaggerates differences between layers. The slab's free faces can set its gap. The melt's height is fixed by an assumed volume for each oxide, which the added thickness mostly repeats.", "note": "This is one small glass. Its step scatters from glass to glass by 0.6 to 1.2 V, depending on the layer, so only the mean of many is a prediction. A state's shares are as the DFT code divides it among the atoms, and another division would give other shares.", "zero_of_the_shifts": "The blank only adds HfO₂ to HfO₂, which should shift nothing, yet its vacuum step lies 0.26 ± 0.05 V from that of the stack with no layer, for an unknown cause. So the zero of these shifts is unsure by about that much, and those from the blank were mostly more negative than the measured ones. This layer's mean shift is negative from the blank and positive from the stack with no layer, so the calculation doesn't show which way it moves a threshold.", "threshold_shift_of_all_cells_V": {"mean": -0.151, "standard_error": 0.079, "cells": 128, "mean_from_the_stack_with_no_layer": 0.113}, "r2SCAN": {"vacuum_step_hafnia_less_silica_eV": -1.566, "slab_gap_eV": 4.017, "highest_filled_state_shares": {"O": 0.83, "Si": 0.02, "Hf": 0.02, "Sc": 0.01, "Lu": 0.13}, "lowest_empty_state_shares": {"O": 0.4, "Si": 0.0, "Hf": 0.6, "Sc": 0.01, "Lu": 0.0}, "threshold_shift_V": 0.276, "largest_force_left_eV_per_angstrom": 0.266, "dopants": {"Lu": {"effective_coordination_number": 4.95, "oxygen_bond_angstrom": 2.196, "share_of_its_oxygens_on_Si": 0.44, "share_of_its_oxygens_on_Hf": 0.5}, "Sc": {"effective_coordination_number": 4.68, "oxygen_bond_angstrom": 2.05, "share_of_its_oxygens_on_Si": 0.39, "share_of_its_oxygens_on_Hf": 0.56}}, "Si_O_Si_bridges": 41, "oxygens_on_one_Si": 14, "O_O_bonds": 0}, "structure_from_the_learned_potentials": {"cell_angstrom": [10.5, 10.5, 29.0], "elements": "O Si O Si O O O Si Si Si Si O O O O O O O Si O O O O O O O O Si Si O O O Si Si Si Si O O O O O Si O Si Si O O Si O O O Si Si Si O O Si O O O O O O O O O O Si Si O O Si O O O Hf Hf O O O O Hf Hf O O Hf O O O Hf Hf O Hf O O O O O O Hf Hf Hf O Hf Hf O O O O O O O O O Hf Hf Hf O O O O Hf Hf O O O Hf O O Hf O Hf Hf O Hf O O O O Hf O O O O Sc O Lu O O Sc O O O Sc O O Lu Lu Lu Sc O O O O", "tags": "00011100100010000111001100100010110000110000111000011111110011111011111012211122112222122111112111222211121111111112222122222211112121212212222211111111111111111111", "positions_angstrom": [[5.39, 8.342, 5.996], [2.246, 3.444, 6.08], [2.34, 6.485, 8.064], [3.606, 8.873, 11.126], [9.159, 5.266, 10.845], [6.761, 1.793, 12.631], [1.194, 2.421, 5.363], [0.856, 8.887, 6.579], [7.835, 4.432, 10.278], [4.861, 2.137, 6.695], [2.404, 6.354, 6.435], [0.125, 1.775, 7.688], [9.259, 10.058, 10.787], [1.341, 10.381, 6.141], [5.27, 7.155, 8.312], [6.27, 3.005, 6.707], [5.158, 4.375, 8.555], [6.569, 8.233, 13.009], [1.9, 0.9, 11.193], [2.909, 9.479, 18.15], [3.773, 2.955, 5.788], [7.704, 4.504, 8.591], [8.402, 5.688, 17.441], [4.962, 6.516, 14.178], [3.962, 6.274, 6.067], [1.108, 8.76, 8.176], [2.488, 8.011, 10.3], [6.443, 4.4, 7.56], [5.823, 9.786, 6.61], [7.312, 9.922, 6.021], [6.985, 0.459, 10.209], [1.628, 7.661, 5.84], [1.539, 7.38, 15.055], [2.595, 3.735, 11.67], [0.986, 2.712, 8.668], [5.941, 8.342, 9.168], [6.418, 5.698, 6.568], [5.719, 9.681, 8.239], [3.215, 10.453, 10.96], [9.289, 10.399, 13.595], [4.353, 1.982, 8.246], [0.433, 1.247, 6.184], [5.031, 0.62, 6.137], [8.786, 10.09, 6.574], [9.94, 9.696, 12.233], [5.048, 8.546, 10.466], [3.862, 8.455, 12.666], [1.553, 7.498, 9.078], [9.752, 8.802, 6.311], [9.444, 0.815, 5.722], [1.853, 4.984, 5.745], [5.107, 8.031, 13.671], [0.215, 5.123, 10.369], [4.913, 10.179, 16.092], [0.877, 10.425, 11.979], [2.205, 2.207, 12.115], [6.801, 1.838, 11.012], [3.17, 3.677, 10.124], [0.121, 3.906, 9.315], [8.699, 10.322, 8.189], [7.511, 8.4, 9.622], [6.834, 5.074, 11.399], [3.65, 4.305, 12.688], [0.403, 6.59, 9.722], [1.432, 1.589, 9.781], [2.088, 3.343, 7.679], [9.726, 8.116, 12.419], [8.145, 9.959, 9.668], [4.49, 3.145, 9.38], [5.434, 2.552, 10.539], [2.997, 4.102, 16.199], [5.295, 6.881, 6.71], [3.612, 0.613, 16.214], [7.676, 0.632, 23.633], [7.348, 9.382, 21.82], [4.634, 5.902, 19.575], [9.402, 5.621, 15.678], [0.668, 7.671, 19.998], [10.116, 0.636, 23.582], [4.819, 9.388, 21.624], [3.417, 0.677, 19.866], [1.824, 4.078, 17.772], [0.985, 4.131, 22.109], [2.425, 4.13, 23.635], [4.866, 7.636, 23.582], [8.821, 5.882, 23.209], [0.841, 0.792, 16.212], [7.676, 4.131, 23.637], [2.098, 2.381, 21.821], [9.751, 2.394, 19.563], [7.272, 0.588, 17.844], [0.662, 4.09, 20.014], [7.11, 4.14, 18.323], [5.94, 0.655, 19.768], [2.426, 0.63, 23.635], [5.269, 3.682, 14.891], [8.318, 2.52, 17.796], [0.648, 0.597, 19.817], [7.348, 2.383, 21.822], [3.57, 5.881, 23.21], [3.571, 9.38, 23.208], [6.235, 4.133, 22.11], [10.384, 7.309, 15.646], [9.966, 5.806, 19.566], [9.657, 9.336, 19.48], [2.098, 9.382, 21.82], [1.473, 8.881, 14.536], [5.936, 7.752, 19.925], [5.917, 5.82, 18.036], [8.611, 4.209, 19.687], [0.495, 2.506, 18.011], [5.915, 4.085, 20.007], [3.436, 7.479, 19.443], [0.863, 5.88, 18.111], [4.462, 2.358, 19.526], [0.984, 0.632, 22.109], [8.822, 2.382, 23.21], [10.116, 4.137, 23.579], [10.07, 2.389, 21.625], [8.701, 7.41, 19.646], [7.676, 7.631, 23.634], [0.985, 7.632, 22.107], [8.821, 9.381, 23.209], [2.425, 7.63, 23.633], [10.069, 9.391, 21.623], [10.069, 5.89, 21.623], [4.484, 9.512, 19.482], [6.084, 0.818, 15.8], [8.634, 0.665, 19.483], [1.832, 7.765, 18.216], [2.098, 5.88, 21.82], [1.828, 0.653, 17.975], [6.235, 7.632, 22.109], [3.379, 4.423, 19.191], [6.234, 0.631, 22.108], [3.023, 2.306, 18.018], [7.348, 5.881, 21.823], [10.116, 7.637, 23.58], [2.452, 7.256, 16.415], [3.57, 2.381, 23.211], [4.82, 2.387, 21.626], [4.866, 4.136, 23.582], [4.866, 0.633, 23.581], [4.819, 5.89, 21.625], [4.389, 2.554, 16.228], [0.156, 4.209, 16.068], [10.288, 9.609, 15.52], [5.706, 2.607, 17.873], [1.828, 6.1, 14.171], [7.624, 0.935, 14.335], [8.21, 5.592, 14.066], [0.348, 9.208, 17.841], [8.022, 2.847, 10.592], [3.592, 5.145, 14.46], [8.562, 0.418, 16.169], [8.24, 2.774, 14.671], [6.765, 3.944, 13.512], [8.022, 6.91, 12.35], [9.786, 2.266, 16.152], [7.205, 7.474, 18.377], [5.494, 9.654, 17.594], [8.056, 9.231, 18.069], [4.978, 9.026, 14.996], [1.255, 4.69, 11.512]]}, "structure_after_r2SCAN": {"cell_angstrom": [10.5, 10.5, 29.0], "elements": "O Si O Si O O O Si Si Si Si O O O O O O O Si O O O O O O O O Si Si O O O Si Si Si Si O O O O O Si O Si Si O O Si O O O Si Si Si O O Si O O O O O O O O O O Si Si O O Si O O O Hf Hf O O O O Hf Hf O O Hf O O O Hf Hf O Hf O O O O O O Hf Hf Hf O Hf Hf O O O O O O O O O Hf Hf Hf O O O O Hf Hf O O O Hf O O Hf O Hf Hf O Hf O O O O Hf O O O O Sc O Lu O O Sc O O O Sc O O Lu Lu Lu Sc O O O O", "tags": "00011100100010000111001100100010110000110000111000011111110011111011111012211122112222122111112111222211121111111112222122222211112121212212222211111111111111111111", "positions_angstrom": [[5.39, 8.342, 5.996], [2.246, 3.444, 6.08], [2.34, 6.485, 8.064], [3.618, 8.919, 11.07], [9.162, 5.246, 10.866], [6.466, 1.724, 12.533], [1.194, 2.421, 5.363], [0.856, 8.887, 6.579], [7.815, 4.491, 10.271], [4.861, 2.137, 6.695], [2.404, 6.354, 6.435], [0.125, 1.775, 7.688], [9.267, 10.194, 10.693], [1.341, 10.381, 6.141], [5.27, 7.155, 8.312], [6.27, 3.005, 6.707], [5.158, 4.375, 8.555], [6.633, 8.689, 13.107], [1.936, 0.879, 11.138], [2.398, 9.574, 17.696], [3.773, 2.955, 5.788], [7.704, 4.504, 8.591], [7.952, 5.871, 17.213], [5.256, 6.549, 13.689], [3.962, 6.274, 6.067], [1.108, 8.76, 8.176], [2.504, 8.035, 10.279], [6.443, 4.4, 7.56], [5.823, 9.786, 6.61], [7.312, 9.922, 6.021], [6.943, 0.517, 10.127], [1.628, 7.661, 5.84], [1.565, 7.446, 14.878], [2.593, 3.703, 11.66], [0.986, 2.712, 8.668], [5.941, 8.342, 9.168], [6.418, 5.698, 6.568], [5.719, 9.681, 8.239], [3.283, 10.499, 10.847], [9.315, 10.473, 13.391], [4.353, 1.982, 8.246], [0.433, 1.247, 6.184], [5.031, 0.62, 6.137], [8.786, 10.09, 6.574], [9.948, 9.71, 12.076], [5.072, 8.518, 10.478], [3.878, 8.606, 12.628], [1.553, 7.498, 9.078], [9.752, 8.802, 6.311], [9.444, 0.815, 5.722], [1.853, 4.984, 5.745], [5.153, 8.153, 13.554], [0.215, 5.105, 10.399], [4.631, 10.204, 15.772], [0.953, 10.311, 11.865], [2.211, 2.168, 12.094], [6.681, 1.866, 10.956], [3.103, 3.705, 10.092], [0.121, 3.906, 9.315], [8.699, 10.322, 8.189], [7.504, 8.434, 9.659], [6.788, 5.252, 11.281], [3.715, 4.217, 12.66], [0.436, 6.571, 9.756], [1.442, 1.584, 9.757], [2.088, 3.343, 7.679], [9.636, 8.15, 12.268], [8.108, 10.007, 9.641], [4.424, 3.177, 9.341], [5.343, 2.61, 10.51], [2.69, 4.109, 15.618], [5.295, 6.881, 6.71], [3.426, 0.731, 15.656], [7.037, 0.758, 23.257], [6.709, 9.508, 21.443], [4.108, 6.081, 19.173], [9.237, 5.848, 15.605], [0.102, 7.726, 19.61], [9.478, 0.763, 23.206], [4.18, 9.514, 21.247], [2.837, 0.775, 19.437], [1.446, 4.312, 17.137], [0.346, 4.258, 21.732], [1.786, 4.257, 23.259], [4.227, 7.762, 23.205], [8.183, 6.008, 22.832], [0.642, 0.966, 15.953], [7.037, 4.258, 23.261], [1.46, 2.508, 21.444], [9.248, 2.592, 19.14], [6.967, 0.743, 17.308], [-0.011, 4.284, 19.681], [6.566, 4.244, 17.846], [5.349, 0.753, 19.584], [1.787, 0.757, 23.258], [5.332, 3.958, 15.05], [7.976, 2.733, 17.306], [0.102, 0.751, 19.478], [6.709, 2.509, 21.445], [2.931, 6.007, 22.833], [2.932, 9.506, 22.832], [5.596, 4.259, 21.734], [10.349, 7.392, 15.159], [9.304, 5.921, 19.155], [9.102, 9.453, 19.092], [1.459, 9.508, 21.444], [1.651, 9.028, 14.716], [5.368, 7.886, 19.526], [5.412, 5.953, 17.64], [7.943, 4.295, 19.314], [0.145, 2.732, 17.691], [5.239, 4.193, 19.547], [2.874, 7.703, 19.217], [0.074, 6.015, 17.572], [4.126, 2.314, 19.17], [0.346, 0.758, 21.733], [8.183, 2.508, 22.834], [9.478, 4.263, 23.202], [9.432, 2.515, 21.248], [8.104, 7.588, 19.347], [7.038, 7.758, 23.258], [0.347, 7.758, 21.73], [8.182, 9.508, 22.833], [1.787, 7.756, 23.256], [9.431, 9.517, 21.247], [9.43, 6.017, 21.247], [3.936, 9.571, 19.103], [5.928, 0.665, 15.383], [8.132, 0.825, 19.045], [1.329, 7.837, 17.926], [1.459, 6.007, 21.444], [1.412, 0.865, 17.823], [5.596, 7.758, 21.732], [2.646, 4.982, 18.572], [5.596, 0.757, 21.732], [2.703, 2.522, 17.636], [6.709, 6.007, 21.446], [9.478, 7.763, 23.203], [2.182, 6.897, 16.337], [2.932, 2.507, 22.834], [4.182, 2.514, 21.25], [4.227, 4.262, 23.205], [4.228, 0.76, 23.204], [4.18, 6.017, 21.249], [4.033, 2.626, 15.86], [-0.09, 4.328, 15.549], [10.249, 9.71, 15.267], [5.406, 2.499, 17.525], [2.115, 6.441, 13.792], [7.475, 0.766, 13.982], [8.078, 5.7, 13.997], [-0.135, 9.284, 17.512], [7.91, 2.916, 10.689], [3.695, 5.349, 14.264], [8.412, 0.492, 15.874], [8.05, 2.687, 14.271], [6.638, 4.011, 13.412], [7.837, 7.038, 12.321], [9.544, 2.376, 15.736], [6.688, 7.613, 17.986], [5.06, 9.893, 17.359], [7.601, 9.324, 17.639], [4.753, 8.794, 15.024], [1.242, 4.645, 11.556]]}, "run_times": ["melt and quench of 2 cells with the learned potential PET-MAD, 64 runs (164 atoms): 2,068 to 5,318 s each on 4 vCPUs (AMD EPYC, Intel Xeon).", "r²SCAN relaxation, 128 runs (164 atoms): 130 to 958 s each on 16 vCPUs (AMD EPYC, Intel Xeon).", "HSE06 single point, 4 runs (164 atoms): 495 to 709 s each on 16 vCPUs (AMD EPYC)."]}